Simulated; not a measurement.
{"formula": "MgB2", "space_group": "P6/mmm", "property": "plasma frequency and Fermi velocity", "method": {"name": "r²SCAN", "program": "The DFT code and BoltzTraP2 26.3.1", "known_error": "In our tests on 28 metals, its plasma frequencies missed the measured ones by 13% in the median and were mostly too high, most of all in the magnets Fe and FeSn, at 1.7 and 2.6 times the measured."}, "notes": ["BoltzTraP2 interpolated the bands from 480 irreducible k-points. The sums over the Fermi surface are at 300 K, without spin–orbit coupling. The plasma frequency is Drude's, unscreened. All electrons are taken to have one mean free path λ, which isn't calculated. Correlations that make electrons heavier are left out."], "structure": {"cell": {"a": 3.068, "c": 3.514}, "sites": [["Mg", "1a", 0, 0, 0], ["B", "2d", "1/3", "2/3", 0.5]], "relaxed_in": "r²SCAN", "starting_structure": "a measured one from the Crystallography Open Database"}, "values": {"plasma_frequency_eV": 7.11, "rms_fermi_velocity_1e5_m_per_s": 9.21, "resistivity_times_mean_free_path_1e-16_ohm_m2": 9.29, "lowest_plasma_frequency_eV": 6.74, "highest_plasma_frequency_eV": 7.29, "resistivity_times_mean_free_path_along_best_axis_1e-16_ohm_m2": 8.57, "resistivity_times_mean_free_path_along_worst_axis_1e-16_ohm_m2": 11.2}, "measured": ["The measured plasma energy is about 6.3 eV, along c, from the spectral weight below 1.7 eV, at room temperature, by ellipsometry and reflectivity, on a single crystal (quoted by Kuzmenko, arXiv:cond-mat/0702189, 2007).", "Measured: plasma energy 6.3 eV (in the basal plane, 295 K, ellipsometry and reflectivity)."], "ground_state": {"method": "r²SCAN", "program": "dft", "energy_above_hull_meV_per_atom": 0, "magnetic_order": "none"}, "notes_on_the_results": {"notes": ["The plasma frequency is 7.29 eV in the ab plane and 6.74 along c, with a root mean square of 7.11.", "The resistivity times λ is 8.57 × 10⁻¹⁶ Ω m² in the ab plane and 11.2 along c, with a harmonic mean of 9.29."]}, "run_times": {"this_property": ["r²SCAN single point with band energies, 3 runs (3 atoms, 1,859 k-points): from 2 s (bands at 320 k-points) to 5 s (bands at 480 k-points) on 4 vCPUs (AMD EPYC), summing to 11 s.", "BoltzTraP2, band interpolation and Boltzmann transport, 2 runs (3 atoms, 3 bands): 8 s (189 irreducible k-points) and 8 s (480 irreducible k-points) on 4 vCPUs (Intel Xeon).", "Together these used 1.8 vCPU-minutes."]}}